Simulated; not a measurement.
{"formula": "Ba2SeS", "space_group": "R-3m", "property": "spin–orbit splittings at the band edges", "method": {"name": "r²SCAN with spin–orbit coupling", "program": "dft", "known_error": "In our tests on 11 semiconductors with no atom heavier than tellurium, r²SCAN's split-off energies were typically 5% under the measured ones (in Carrier and Wei, arXiv:cond-mat/0403409), while its gaps are usually too narrow, and its spin splittings have had only one test against measurement (Sakano et al., arXiv:1205.3005)."}, "notes": ["The bands, and so the gap, were made self-consistent with spin–orbit coupling, with no atom moved.", "The crystal has an inversion, which with time reversal keeps every level twofold, so no band's spins are split.", "Coordinates of k are in the reciprocal axes of the conventional cell.", "The remaining notes are on the crystal's structure and ground state.", "The gap in r²SCAN+rVV10 is typically 20 to 30% too narrow, by our tests."], "structure": {"cell": {"a": 4.595, "c": 22.526}, "sites": [["Ba", "6c", 0, 0, 0.2473], ["Se", "3a", 0, 0, 0], ["S", "3b", 0, 0, 0.5]], "relaxed_in": "r²SCAN+rVV10", "starting_structure": "a calculated one from the Alexandria database"}, "values": {"r²SCAN_gap_without_the_coupling_eV": 2.41, "r²SCAN_gap_with_the_coupling_eV": 2.31, "valence_top_at": "Γ", "conduction_bottom_at": "zone-boundary point k = (0, 0.5, 1)", "valence_split_off_energy_eV": 0.3, "valence_spin_splitting_meV": 0, "valence_spin_splitting_coefficient_α_eV_Å": 0, "conduction_spin_splitting_meV": 0, "conduction_spin_splitting_coefficient_α_eV_Å": 0}, "ground_state": {"method": "r²SCAN+rVV10", "program": "dft", "energy_above_hull_meV_per_atom": 4, "magnetic_order": "none"}, "notes_on_the_results": {"notes": ["Without the coupling, the valence edge at Γ has three levels within 48 meV. With it, the second pair of levels there lies 40 meV lower than the first, and the third 320 meV lower. That fits one threefold level which the crystal field has split, with a split-off energy of 298 meV, though the levels' orbitals weren't examined.", "Without the coupling, the conduction edge isn't a threefold level that lies clear of the other bands, so it gets no split-off energy."]}, "run_times": {"this_property": ["r²SCAN single point, 2 runs (4 atoms): 4 s (64 k-points) and 5 s (256 k-points) on 4 vCPUs (AMD EPYC).", "r²SCAN single point with band energies, 2 runs (4 atoms, 64 k-points): 5 s (bands at 9 k-points) and 6 s (bands at 48 k-points) on 4 vCPUs (AMD EPYC).", "r²SCAN+SOC single point with band energies (4 atoms, 64 k-points, with a search for the band edges over many further k-points): 8 s on 16 vCPUs (AMD EPYC).", "Together these used 3.5 vCPU-minutes."]}}